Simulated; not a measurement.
{"formula": "Y3Co6Ge5", "space_group": "Pmmn", "property": "orbital make-up of the electronic states", "method": {"name": "r²SCAN, with Löwdin's projections of the states", "program": "our DFT code", "known_error": "In our tests on 61 crystals, our DFT code and VASP agreed within 0.05 eV on a centre and 1 point on a share nine times in ten, but another choice of orbitals often changes a share by 10 to 60% of itself, and typically moves a centre by 0.1 eV, or by 0.3 for an early metal's d and 0.7 for a metal's p."}, "notes": ["Our DFT code projects the states on free atoms' orbitals, made orthogonal by Löwdin's method, and our own script averages over energy, so counts and shares are approximate.", "A shell's centre is the mean energy of the middle 80% of its filled states, over all its element's atoms, and its marks are the means around their 10% and 90% points. Its count includes its share of the bonds, so a formally empty shell has one too.", "Energies are from the Fermi level, and states are counted down to −12 eV, or −17 for Y 4d, Ge 4s and Ge 4p. A shell may have gaps between its marks, so its centre is a mean and needn't be a level. Weight in a distant band can pull a mark far out, and the centre too.", "Densities of states are of both spins, and are converged to about 5%, except beside narrow peaks and in dips. Those at the Fermi level are averaged over about 0.1 eV, so beside a steep edge they take in its tail.", "The rest of the states lies in shells that aren't named, such as most elements' outer s, or in no orbital, as between the atoms. Most metals' empty p shells aren't projected on, so their neighbours' counts and shares take in part of that weight.", "The d shell of Y is wide enough to take in part of the neighbours' states, so its weight in the filled states and at the Fermi level can be too high.", "The remaining notes are on the crystal's structure and ground state.", "r²SCAN puts the magnetic metals Cr, Fe and Co too low in energy beside many of their compounds, so one that has been made can seem unstable, most of all where that element is among its competing phases.", "r²SCAN can give a metal moments that are too large, or that the real one lacks, and can choose the wrong order."], "structure": {"origin_choice": 2, "cell": {"a": 3.998, "b": 11.962, "c": 9.374}, "sites": [["Y", "2a", 0.25, 0.25, 0.2425], ["Y", "4e", 0.25, 0.5821, 0.2491], ["Co", "2b", 0.25, 0.75, 0.5211], ["Co", "2b", 0.25, 0.75, 0.9932], ["Co", "4e", 0.25, 0.0819, 0.0055], ["Co", "4e", 0.25, 0.5626, 0.5895], ["Ge", "2a", 0.25, 0.25, 0.8723], ["Ge", "4e", 0.25, 0.1296, 0.5192], ["Ge", "4e", 0.25, 0.5798, 0.8553]], "relaxed_in": "r²SCAN", "starting_structure": "a calculated one from the Alexandria database"}, "values": {"filled_shells": {"Y 4d": {"electrons_per_atom": 2.2, "centre_eV": -2.76, "lower_mark_eV": -8.0, "upper_mark_eV": -0.5}, "Co 3d": {"electrons_per_atom": 7.9, "centre_eV": -2.11, "lower_mark_eV": -3.8, "upper_mark_eV": -0.7}, "Ge 4s": {"electrons_per_atom": 1.4, "centre_eV": -9.22, "lower_mark_eV": -10.5, "upper_mark_eV": -5.2}, "Ge 4p": {"electrons_per_atom": 3.1, "centre_eV": -3.34, "lower_mark_eV": -5.4, "upper_mark_eV": -1.0}}, "states_at_the_fermi_level_per_eV_per_atom": 0.41, "mean_states_per_eV_per_atom_in_ranges_from_the_fermi_level": {"−1.5 to 0 eV": 0.98, "−0.3 to 0 eV": 0.45, "0 to 0.3 eV": 0.45, "0 to 1.5 eV": 0.61}, "shares_at_the_fermi_level_percent": {"Co 3d": 49, "Y 4d": 24, "Ge 4p": 20, "Ge 4s": 2, "the rest": 6}, "states_at_the_fermi_level_per_eV_per_atom_of_its_element": {"Y 4d": 0.46, "Co 3d": 0.46, "Ge 4s": 0.021, "Ge 4p": 0.23}}, "ground_state": {"method": "r²SCAN", "program": "our DFT code", "energy_above_hull_meV_per_atom": 58, "magnetic_order": "antiferromagnetic"}, "notes_on_the_results": {"notes": ["Within 1.5 eV of the Fermi level the density of states, per eV and atom and averaged over about 0.1 eV, is highest (1.41) at −1.05 eV. Within 1.5 eV of the Fermi level it is lowest (0.41) at the Fermi level."]}, "run_times": {"this_property": ["Our DFT code, r²SCAN single point with density of states (56 atoms, 81 k-points, 408-point k-mesh for the density of states, spin-polarised): 26 min on 16 vCPUs (Intel Xeon)."]}}